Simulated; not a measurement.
{"formula": "SrTeO4", "space_group": "Pbcn", "property": "point defect", "of": {"defect": "O vacancy", "site": ["O", "8d", 0.2143, 0.3333, 0.1314]}, "method": {"name": "HSE06 supercell at one k-point, with the atoms held where r²SCAN left them after a search in PBEsol, and corrected for its size", "program": "VASP 6.6.1, with our DFT code for the band gap and the permittivities, and pydefect 0.10.1 for the correction", "known_error": "Seven anion vacancies' levels were 0.5 eV from measured ones on average."}, "notes": ["VASP then ran HSE06 on three of the defect's structures and on the perfect cell, with the atoms held. Those are the states that were stable in r²SCAN or might become so, and the hybrid hasn't tested any other charge. The valence-band top is the perfect cell's highest level, moved by r²SCAN's step from its k-point to the true top, and the gap of 4.3 eV is HSE06's by our DFT code. These values leave out spin–orbit coupling, which hardly changes the ground state's gap.", "The remaining notes are on the crystal's structure and ground state.", "The gap in r²SCAN is typically 20 to 30% too narrow, by our tests."], "caution": "Some of these results are doubtful; see the notes after them.", "values": {"host_band_gap_eV": 4.32, "stable_charges": [2, 1, 0], "further_charges_may_be_stable": true, "transition_levels": [{"charges": "+2/+1", "above_valence_band_eV": 1.54, "below_conduction_band_eV": 2.78}, {"charges": "+1/0", "above_valence_band_eV": 1.67, "below_conduction_band_eV": 2.65}]}, "structure": {"cell": {"a": 5.6, "b": 13.15, "c": 5.03}, "sites": [["Sr", "4c", 0, 0.1664, 0.25], ["Te", "4c", 0, 0.4302, 0.25], ["O", "8d", 0.1874, 0.4577, 0.5724], ["O", "8d", 0.2143, 0.3333, 0.1314]], "relaxed_in": "r²SCAN", "starting_structure": "a measured one from the Crystallography Open Database"}, "ground_state": {"method": "r²SCAN", "program": "our DFT code", "energy_above_hull_meV_per_atom": 0, "magnetic_order": "none"}, "notes_on_the_results": {"notes": ["Charges from +2 to 0 were calculated, in a supercell of 96 atoms whose images lie 11.2 Å apart. There, at one mean-value k-point, away from Γ, VASP relaxed six defect structures with PBEsol, and then, with r²SCAN, the best at each charge that the defect held. A relaxation stops, often at its first step in the second functional, once it is predicted to gain under 4 meV more in the first or 8 meV in the second, and that gain is counted. One that runs out of steps may have up to 50 meV left. The size correction (after Kumagai and Oba) uses a static permittivity of 7.2 to 12.7 by axis. Of two sites it is on the one that is lowest at a charge of +2, by 0.66 eV in PBEsol. Its other charges were started only there, and on another site its levels may differ.", "As the Fermi level rises through the gap, the defect's charge goes from +2 to +1, then 0. (+2/+1) lies 1.54 eV above the valence-band top and 2.78 eV below the conduction-band bottom. (+1/0) lies 1.67 eV above the valence-band top and 2.65 eV below the conduction-band bottom. No negative state was found to be stable in the gap.", "Counting from the valence-band top, the study from r²SCAN's energies, in the same gap, has (+2/+1) at 1.48 eV; (+1/0) at 1.70 eV.", "At a charge of +2, its nearest Te (at first 1.85 Å away) moves about 0.35 Å outwards. At a charge of +1, with one unpaired electron and 72% of the atoms' spin on two O and one Te, its nearest Te (at first 1.85 Å away) moves about 0.05 Å outwards. At a charge of 0, its nearest Te (at first 1.85 Å away) moves about 0.2 Å inwards.", "At a charge of 0, HSE06 leaves a force of 0.9 eV/Å, net of any in the perfect cell, on an atom, so that state might gain up to some tenths of an eV by relaxing.", "No run was made at a negative charge, since the search stops where PBEsol shows no level of the defect's own for more electrons, so such a state isn't ruled out.", "The charge +1 is stable by only 0.06 eV, which is within this method's error, so it may not be stable at all. HSE06 often makes so wide a gap too narrow, by a few tenths of an eV or, in the widest, by over 2 eV, so levels may lie further from one edge or both than is given, and one just inside the true gap may be missed."]}, "run_times": {"this_property": ["Our DFT code, r²SCAN single point (24 atoms, 24 k-points): 13 s on 4 vCPUs (Intel Xeon 6975P-C).", "Our DFT code, HSE06 single point with band energies (24 atoms, 18 k-points, bands at 1 k-point): 83 s on 16 vCPUs (AMD EPYC).", "Our DFT code, r²SCAN single point with band energies (24 atoms, 64 k-points, bands at 4 k-points): 21 s on 4 vCPUs (AMD EPYC).", "Our DFT code, r²SCAN DFPT Γ-point phonons, permittivity and Born charges with their ground state (24 atoms, 24 k-points, further k-points of its own for the field's response): 5.6 min on 4 vCPUs (Intel Xeon Platinum 8259CL).", "pydefect, finite-size charge corrections, 9 runs: 2 to 3 s each on 4 vCPUs, summing to 19 s.", "Its runs, timed or not, include those on the perfect crystal, and the semilocal search for the defect's structures."]}}